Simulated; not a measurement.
{"formula": "NiBiAs", "space_group": "Pmn2_1", "property": "orbital make-up of the electronic states", "method": {"name": "r²SCAN, with Löwdin's projections of the states", "program": "our DFT code", "known_error": "In our tests on 61 crystals, our DFT code and VASP agreed within 0.05 eV on a centre and 1 point on a share nine times in ten, but another choice of orbitals often changes a share by 10 to 60% of itself, and typically moves a centre by 0.1 eV, or by 0.3 for an early metal's d and 0.7 for a metal's p."}, "notes": ["Our DFT code projects the states on free atoms' orbitals, made orthogonal by Löwdin's method, and our own script averages over energy, so counts and shares are approximate.", "A shell's centre is the mean energy of the middle 80% of its filled states, over all its element's atoms, and its marks are the means around their 10% and 90% points. Its count includes its share of the bonds, so a formally empty shell has one too.", "Energies are from the Fermi level, and states are counted down to −12 eV, or −17 for Bi 6s, Bi 6p, As 4s and As 4p. A shell may have gaps between its marks, so its centre is a mean and needn't be a level. Weight in a distant band can pull a mark far out, and the centre too.", "Densities of states are of both spins, and are converged to about 5%, except beside narrow peaks and in dips. Those at the Fermi level are averaged over about 0.1 eV, so beside a steep edge they take in its tail.", "The rest of the states lies in shells that aren't named, such as most elements' outer s, or in no orbital, as between the atoms. Most metals' empty p shells aren't projected on, so their neighbours' counts and shares take in part of that weight.", "These states are calculated without spin–orbit coupling, which would split Bi 6p."], "values": {"filled_shells": {"Ni 3d": {"electrons_per_atom": 8.8, "centre_eV": -2.34, "lower_mark_eV": -3.7, "upper_mark_eV": -1.3}, "Bi 6s": {"electrons_per_atom": 1.8, "centre_eV": -11.13, "lower_mark_eV": -13.1, "upper_mark_eV": -6.3}, "Bi 6p": {"electrons_per_atom": 3.1, "centre_eV": -3.34, "lower_mark_eV": -7.8, "upper_mark_eV": -0.9}, "As 4s": {"electrons_per_atom": 1.8, "centre_eV": -11.06, "lower_mark_eV": -12.9, "upper_mark_eV": -6.4}, "As 4p": {"electrons_per_atom": 3.6, "centre_eV": -3.41, "lower_mark_eV": -6.3, "upper_mark_eV": -0.9}}, "states_at_the_fermi_level_per_eV_per_atom": 0.47, "mean_states_per_eV_per_atom_in_ranges_from_the_fermi_level": {"−1.5 to 0 eV": 0.6, "−0.3 to 0 eV": 0.46, "0 to 0.3 eV": 0.45, "0 to 1.5 eV": 0.43}, "shares_at_the_fermi_level_percent": {"Ni 3d": 37, "As 4p": 29, "Bi 6p": 22, "Bi 6s": 4, "As 4s": 4, "the rest": 4}, "states_at_the_fermi_level_per_eV_per_atom_of_its_element": {"Ni 3d": 0.52, "Bi 6s": 0.054, "Bi 6p": 0.32, "As 4s": 0.052, "As 4p": 0.41}}, "structure": {"cell": {"a": 3.785, "b": 5.055, "c": 6.235}, "sites": [["Ni", "2a", 0, 0.2014, 0], ["Bi", "2a", 0, 0.4643, 0.3675], ["As", "2a", 0, 0.0307, 0.6479]], "relaxed_in": "r²SCAN", "starting_structure": "a calculated one from the Alexandria database"}, "ground_state": {"method": "r²SCAN", "program": "our DFT code", "energy_above_hull_meV_per_atom": 93, "magnetic_order": "none"}, "notes_on_the_results": {"notes": ["Within 1.5 eV of the Fermi level the density of states, per eV and atom and averaged over about 0.1 eV, is highest (1.02) at −1.30 eV. Within 1.5 eV of the Fermi level it is lowest (0.31) at +1.40 eV."]}, "run_times": {"this_property": ["Our DFT code, r²SCAN single point with density of states (6 atoms, 378 k-points, 2,431-point k-mesh for the density of states): 40 s on 16 vCPUs (Intel Xeon)."]}}